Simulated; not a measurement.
{"formula": "Sc5ZrRh4", "space_group": "P4/mmm", "property": "orbital make-up of the electronic states", "method": {"name": "r²SCAN, with Löwdin's projections of the states", "program": "our DFT code", "known_error": "In our tests on 61 crystals, our DFT code and VASP agreed within 0.05 eV on a centre and 1 point on a share nine times in ten, but another choice of orbitals often changes a share by 10 to 60% of itself, and typically moves a centre by 0.1 eV, or by 0.3 for an early metal's d and 0.7 for a metal's p."}, "notes": ["Our DFT code projects the states on free atoms' orbitals, made orthogonal by Löwdin's method, and our own script averages over energy, so counts and shares are approximate.", "A shell's centre is the mean energy of the middle 80% of its filled states, over all its element's atoms, and its marks are the means around their 10% and 90% points. Its count includes its share of the bonds, so a formally empty shell has one too.", "Energies are from the Fermi level, and states are counted down to −12 eV, or −17 for Sc 3d and Zr 4d. A shell may have gaps between its marks, so its centre is a mean and needn't be a level. Weight in a distant band can pull a mark far out, and the centre too.", "Densities of states are of both spins, and are converged to about 5%, except beside narrow peaks and in dips. Those at the Fermi level are averaged over about 0.1 eV, so beside a steep edge they take in its tail.", "The rest of the states lies in shells that aren't named, such as most elements' outer s, or in no orbital, as between the atoms. Most metals' empty p shells aren't projected on, so their neighbours' counts and shares take in part of that weight.", "The d shell of Sc is wide enough to take in part of the neighbours' states, so its weight in the filled states and at the Fermi level can be too high."], "caution": "The crystal's structure or ground state is in some doubt; see the notes after the results.", "values": {"filled_shells": {"Sc 3d": {"electrons_per_atom": 1.8, "centre_eV": -2.38, "lower_mark_eV": -4.1, "upper_mark_eV": -0.5}, "Zr 4d": {"electrons_per_atom": 3.3, "centre_eV": -1.02, "lower_mark_eV": -2.4, "upper_mark_eV": -0.3}, "Rh 4d": {"electrons_per_atom": 8.4, "centre_eV": -2.94, "lower_mark_eV": -4.0, "upper_mark_eV": -1.8}}, "states_at_the_fermi_level_per_eV_per_atom": 0.51, "mean_states_per_eV_per_atom_in_ranges_from_the_fermi_level": {"−1.5 to 0 eV": 0.57, "−0.3 to 0 eV": 0.47, "0 to 0.3 eV": 0.61, "0 to 1.5 eV": 0.86}, "shares_at_the_fermi_level_percent": {"Sc 3d": 35, "Rh 4d": 23, "Zr 4d": 20, "the rest": 22}, "states_at_the_fermi_level_per_eV_per_atom_of_its_element": {"Sc 3d": 0.36, "Zr 4d": 1.02, "Rh 4d": 0.29}}, "structure": {"cell": {"a": 3.219, "c": 17.353}, "sites": [["Sc", "1a", 0, 0, 0], ["Sc", "2g", 0, 0, 0.185], ["Sc", "2g", 0, 0, 0.3688], ["Zr", "1d", 0.5, 0.5, 0.5], ["Rh", "2h", 0.5, 0.5, 0.0925], ["Rh", "2h", 0.5, 0.5, 0.2774]], "relaxed_in": "r²SCAN", "starting_structure": "a calculated one from the Alexandria database"}, "ground_state": {"method": "r²SCAN", "program": "our DFT code", "energy_above_hull_meV_per_atom": 27, "magnetic_order": "antiferromagnetic"}, "notes_on_the_results": {"notes": ["Within 1.5 eV of the Fermi level the density of states, per eV and atom and averaged over about 0.1 eV, is highest (1.22) at the upper end of that range. Within 1.5 eV of the Fermi level it is lowest (0.46) at −0.10 eV.", "The remaining notes are on the crystal's structure and ground state.", "Only some starts reach its moments, and DFT often gives such a metal moments that the real one lacks, so this one's may not be real."]}, "run_times": {"this_property": ["Our DFT code, r²SCAN single point with density of states, 2 runs (20 atoms, 8×8×8 k-mesh, 15×15×15 k-mesh for the density of states, spin-polarised): 6.1 to 6.9 min each on 16 vCPUs (AMD EPYC)."]}}